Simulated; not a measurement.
{"formula": "Ba3Sr3Sb2N2", "space_group": "P6_3/mmc", "property": "point defect", "of": {"defect": "Sb vacancy", "site": ["Sb", "2a", 0, 0, 0]}, "method": {"name": "DD-RSH-CAM supercell at one k-point, with the atoms held where r²SCAN+rVV10 left them after a search in PBEsol, and corrected for its size", "program": "VASP 6.6.1, with our DFT code for the band gap and the permittivities, and pydefect 0.10.1 for the correction", "known_error": "Seven anion vacancies' levels were 0.2 eV from measured ones on average."}, "notes": ["Charges from +3 to +1 were calculated, in a supercell of 60 atoms whose images lie 12.6 Å apart. There, at one mean-value k-point, away from Γ, VASP relaxed seven defect structures with PBEsol, and then, with r²SCAN+rVV10, the best at each charge that the defect held. A relaxation stops, often at its first step in the second functional, once it is predicted to gain under 4 meV more in the first or 8 meV in the second, and that gain is counted. One that runs out of steps may have up to 50 meV left. The size correction (after Kumagai and Oba) uses a static permittivity of 28 to 36 by axis. Of two sites it is on the one that is lowest at a charge of +3, by 0.97 eV in PBEsol. Its other charges were started only there, and on another site its levels may differ.", "A shallow level's depth isn't the hybrid's own, since the model takes its mass and permittivity from the study in r²SCAN.", "The remaining notes are on the crystal's structure and ground state.", "Without spin–orbit coupling, a narrow gap in r²SCAN+rVV10 of a compound of Sb, Te, Hg or Tl can be too wide as well as too narrow."], "caution": "Some of these results are doubtful; see the notes after them.", "values": {"host_band_gap_eV": 1.43, "stable_charges": [2, 1, 0], "further_charges_may_be_stable": true, "transition_levels": [{"charges": "+2/+1", "above_valence_band_eV": 0.74, "below_conduction_band_eV": 0.7}, {"charges": "+1/0", "above_valence_band_eV": 1.43, "below_conduction_band_eV": 0.0, "kind": "shallow donor"}]}, "structure": {"cell": {"a": 7.428, "c": 12.553}, "sites": [["Ba", "6h", 0.8277, 0.6554, 0.25], ["Sr", "6g", 0.5, 0, 0], ["Sb", "2a", 0, 0, 0], ["Sb", "2c", "1/3", "2/3", 0.25], ["N", "4f", "1/3", "2/3", 0.6147]], "relaxed_in": "r²SCAN+rVV10", "starting_structure": "a calculated one from the Materials Project"}, "ground_state": {"method": "r²SCAN+rVV10", "program": "our DFT code", "energy_above_hull_meV_per_atom": 12, "magnetic_order": "none"}, "notes_on_the_results": {"notes": ["VASP then ran DD-RSH-CAM on two of the defect's structures and on the perfect cell, with the atoms held. Those are the states that were stable in r²SCAN or might become so, and the hybrid hasn't tested any other charge. The valence-band top is the perfect cell's highest level, moved by r²SCAN's step from its k-point to the true top, and the gap of 1.4 eV is DD-RSH-CAM's by our DFT code. These values leave out spin–orbit coupling, which narrows the ground state's gap by 0.06 eV. DD-RSH-CAM's share of exact exchange falls from 100% at short range to 12% at long range, which is the inverse of the crystal's electronic permittivity, and is half way between at 0.4 Å.", "As the Fermi level rises through the gap, the defect's charge goes from +2 to +1, then 0. (+2/+1) lies 0.74 eV above the valence-band top and 0.70 eV below the conduction-band bottom. (+1/0) is shallow: no supercell had that charge, and a hydrogen-like model with a calculated band mass of 0.46 free-electron masses binds it by under 0.01 eV. No negative state was found to be stable in the gap.", "Counting from the valence-band top, the study from r²SCAN+rVV10's energies, in HSE06's gap of 1.3 eV, has (+2/+1) at 0.63 eV; (+1/0) shallow, under 0.01 eV from the conduction-band bottom by a hydrogen-like model. That puts (+2/+1) 0.72 eV below HSE06's conduction-band bottom.", "At a charge of +2, with one unpaired electron, its 6 nearest Sr (at first 3.71 Å away) move by up to 0.3 Å outwards, its 6 nearest Ba (at first 3.84 Å away) move about 0.05 Å outwards, and its 6 nearest N (at first 4.52 Å away) move about 0.05 Å inwards. At a charge of +1, its 6 nearest Sr (at first 3.71 Å away) move by up to 0.2 Å outwards, its 6 nearest Ba (at first 3.84 Å away) move about 0.05 Å outwards, and its 6 nearest N (at first 4.52 Å away) move by under 0.05 Å on average.", "No run was made at a charge of 0, so a deeper state there isn't ruled out. No run was made at a negative charge, since the search stops where PBEsol shows no level of the defect's own for more electrons, so such a state isn't ruled out."]}, "run_times": {"this_property": ["Our DFT code, r²SCAN DFPT permittivity and Born charges with their ground state (20 atoms, 75 k-points, further k-points of its own for the field's response): 2.6 min on 16 vCPUs (AMD EPYC).", "Our DFT code, RPA@r²SCAN dielectric matrix at one q-point with its ground state (20 atoms, 4 k-points, 2,502 empty bands, 100 eV screening cutoff): 96 s on 16 vCPUs (AMD EPYC).", "Our DFT code, DD-RSH-CAM single point (20 atoms, 48 k-points): 2.5 min on 32 vCPUs (Intel Xeon).", "Our DFT code, DD-RSH-CAM's screened stand-in single point with band energies (20 atoms, 48 k-points, bands at 2 k-points): 2.3 min on 32 vCPUs (AMD EPYC).", "Our DFT code, r²SCAN single point, 2 runs (20 atoms): 14 s (18 k-points) and 14 s (75 k-points) on 4 vCPUs (Intel Xeon 6975P-C).", "Our DFT code, r²SCAN single point with band energies, 2 runs (20 atoms, 75 k-points): 14 s (bands at 3 k-points) and 87 s (bands at 48 k-points) on 4 vCPUs (Intel Xeon).", "Our DFT code, HSE06 single point with band energies (20 atoms, 48 k-points, bands at 2 k-points): 4.2 min on 32 vCPUs (Intel Xeon).", "Our DFT code, r²SCAN single point with band energies (20 atoms, 48 k-points, bands at 4 k-points): 29 s on 4 vCPUs (Intel Xeon).", "Our DFT code, r²SCAN DFPT Γ-point phonons, permittivity and Born charges with their ground state (20 atoms, 75 k-points, further k-points of its own for the field's response): 6.2 min on 16 vCPUs (Intel Xeon).", "pydefect, finite-size charge corrections, 12 runs: 2 to 4 s each on 4 vCPUs (AMD EPYC), summing to 32 s.", "Its runs, timed or not, include those on the perfect crystal, and the semilocal search for the defect's structures."]}}